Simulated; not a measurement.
{"formula": "Ca2ZrO4", "space_group": "Pbam", "property": "a calculation that gave no result", "of": {"calculation": "a search for hops in a learned potential", "settings": {"ion": "Ca", "by": "interstitial"}}, "method": {"name": "a search for hops in a learned potential, for the crystal as relaxed in r²SCAN", "program": "UPET 0.3.1, and the DFT code"}, "notes": ["The remaining notes are on the crystal's structure and ground state.", "The gap in r²SCAN is typically 20 to 30% too narrow, by our tests."], "caution": "Some of these results are doubtful; see the notes after them.", "structure": {"cell": {"a": 5.716, "b": 9.854, "c": 3.289}, "sites": [["Ca", "4g", 0.0667, 0.3197, 0], ["Zr", "2b", 0, 0, 0.5], ["O", "4g", 0.2293, 0.0439, 0], ["O", "4h", 0.1389, 0.8055, 0.5]], "relaxed_in": "r²SCAN", "starting_structure": "a calculated one from the Open Quantum Materials Database"}, "ground_state": {"method": "r²SCAN", "program": "dft", "energy_above_hull_meV_per_atom": 0, "magnetic_order": "none"}, "notes_on_the_results": {"notes": ["No barrier is given for interstitial Ca, since the search in the learned potential failed to reach the saddle of a hop that may decide the barrier, and a second search, in PET-OMat, gave no sound path either. So DFT had no sound path to calculate. The search ran in the learned potential PET-MAD, in a supercell of 56 atoms that repeats every 8.7 Å, with the crystal's lattice held. The interstitial and its saddles were then relaxed again in a cell of 224 atoms (15.1 Å), whose energies are given. The potential has no notion of charge. The interstitial is at (0.49, 0.03, 0.50), with 5 O at 2.23 to 2.59 Å, 2 more O at 2.71 to 2.98 Å and 2 Zr at 3.05 Å. Energies are counted from the interstitial's lowest form. The lowest hops are one in which 2 atoms move together, by 2.24 and 2.24 Å, with its saddle at 1.05 eV; one in which 2 atoms move together, by 4.09 and 2.24 Å, at 2.15 eV; one of 3.29 Å along c, at 2.29 eV. Of 14 candidate hops, 9 were followed to a saddle, and 6 of those proved to be several hops in a row. As the potential relaxes them, without DFT, the hops that it followed to a saddle cross the crystal along c at 1.05 eV, which is at best an upper limit. That figure doesn't count as a value. Halfway along, and roughly relaxed by the potential in the smaller cell, one hop whose saddle wasn't reached lies at 0.87 eV. The search broke down there, so that is no result. Every barrier, place, length and energy here, but the perfect crystal's, comes from structures that the learned potential relaxed and DFT didn't. Fixed settings of the search for hops, unless a run says otherwise: BFGS relaxes the defect's forms to 0.015 eV/Å or for 150 steps, whichever comes first. A band starts with 5 to 9 images between its ends, and has springs of 1 eV/Å² and the improved tangent. FIRE moves it to 0.3 eV/Å or for 25 steps, and then, with its top image climbing and looser limits for the others, to 0.04 eV/Å or for 80 steps. A band that passes a resting place is split there. A top image that hasn't settled is then moved on its own, by BFGS. A hop is given up if its ends relax to other places, if over 0.12 eV/Å is left on its top image, or if an atom jumps over 2.2 Å between images. In a larger cell BFGS relaxes each form and saddle to 0.01 eV/Å or for 110 steps, with a saddle kept from moving along its band. Any band still running 120 minutes into the search is stopped, and so is any relaxation at 180 minutes. Within one search, any second potential only recalculates the energies, with no atom moved, and its figures aren't given here.", "In hindsight, the atoms don't move in step in the hop whose moves are 2.24 and 2.24 Å, though they're said to move together. At the top of its path, at least one of them has under a third of the fastest one's pace, for the length of its move.", "The remaining notes are on the crystal's structure and ground state.", "Learned potentials relaxed some other structures of this formula and put them higher, and DFT didn't calculate them, so one may still be lower."]}, "run_times": {"this_calculation": ["The learned potential PET-MAD, relaxations and nudged elastic bands for an interstitial's hops (57 atoms, at least 9 paths, minima and saddles relaxed again with 225 atoms): 24 min on 16 vCPUs (AMD EPYC).", "The learned potential PET-OMat, relaxations and nudged elastic bands for an interstitial's hops (57 atoms, at least 21 paths, minima and saddles relaxed again with 225 atoms): 55 min on 16 vCPUs (AMD EPYC).", "Together these used 21 vCPU-hours."]}}